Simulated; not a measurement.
{"material": "amorphous SiO₂/largely crystalline HfO₂ with an oxide layer of 50% B and 50% La", "family": "dipole layers between amorphous silica and largely crystalline hafnia", "design": {"dopant": "B", "codopant": "La", "share": 50}, "added_cations_1e14_per_cm2": {"B": 3.63, "La": 3.63}, "method": "Learned potentials made this structure. NEP89 quenched the two films, and PET-MAD relaxed them, and then, with every mass set to 25 u, melted the middle of the stack at 5000 K, held it at 3200 K for 4.5 ps, cooled it to 1400 K in 9 ps and then to 100 K, and relaxed it. r²SCAN at 500 eV (PAW, Γ point, dipole correction) then relaxed it for up to 12 steps, towards 0.12 eV/Å. Atoms tagged 0 stayed where the potentials put them, and those tagged 2 moved as one body. The undoped stacks' and crystalline oxides' values were calculated beforehand in the DFT code, with the same PAW files. A threshold shift is the vacuum step of a blank, which is the same stack with a layer of HfO₂, less this stack's.", "check_against_measurements": "This method missed its check: for six elements, differences between mean shifts were 0.32 V off, where 0.25 was allowed and predicting no change gives 0.44. That supports a large change's direction, and not its size. The other quantities are unchecked.", "limits": "There is no silicon channel, gate metal or fixed charge, and the layer was put at the interface by hand. The potentials have no explicit long-range electrostatics. PET-MAD's energies favour large dipoles more than r²SCAN's do, so it probably exaggerates differences between layers. The slab's free faces can set its gap. The melt's height is fixed by an assumed volume for each oxide, which the added thickness mostly repeats.", "note": "This is one small glass. Its step scatters from glass to glass by 0.6 to 1.2 V, depending on the layer, so only the mean of many is a prediction. A state's shares are as the DFT code divides it among the atoms, and another division would give other shares.", "zero_of_the_shifts": "The blank only adds HfO₂ to HfO₂, which should shift nothing, yet its vacuum step lies 0.26 ± 0.05 V from that of the stack with no layer, for an unknown cause. So the zero of these shifts is unsure by about that much, and those from the blank were mostly more negative than the measured ones.", "threshold_shift_of_all_cells_V": {"mean": -0.439, "standard_error": 0.071, "cells": 127, "mean_from_the_stack_with_no_layer": -0.179}, "r2SCAN": {"vacuum_step_hafnia_less_silica_eV": -1.295, "slab_gap_eV": 4.01, "highest_filled_state_shares": {"O": 0.94, "Si": 0.0, "Hf": 0.02, "La": 0.01, "B": 0.03}, "lowest_empty_state_shares": {"O": 0.43, "Si": 0.0, "Hf": 0.56, "La": 0.01, "B": 0.0}, "threshold_shift_V": 0.278, "largest_force_left_eV_per_angstrom": 0.11, "dopants": {"B": {"effective_coordination_number": 2.93, "oxygen_bond_angstrom": 1.369, "share_of_its_oxygens_on_Si": 0.0, "share_of_its_oxygens_on_Hf": 0.82}, "La": {"effective_coordination_number": 4.97, "oxygen_bond_angstrom": 2.392, "share_of_its_oxygens_on_Si": 0.41, "share_of_its_oxygens_on_Hf": 0.53}}, "Si_O_Si_bridges": 45, "oxygens_on_one_Si": 6, "O_O_bonds": 0}, "structure_from_the_learned_potentials": {"cell_angstrom": [10.5, 10.5, 29.0], "elements": "O Si O O O Si Si Si Si O O Si O O O O Si O O O O O O Si O Si O O O O O Si O O O O Si O O Si O O Si O Si Si O O O Si Si Si Si O Si Si O Si O O O Si Si O O O O O O O O O O Hf O O O Hf Hf Hf O O O Hf O O O O Hf Hf Hf Hf O Hf Hf O O O O O Hf Hf O O O Hf Hf Hf O O O O O O O Hf O O O O O O O Hf O O Hf Hf Hf O O Hf O O O O Hf O O O O O O Hf O O La La La O O O O O B B O O O La O B O B", "tags": "10011101111111000001100011010111011110101011100001010001110100000111000122221112212121111111212211222121222122221112111221121212211122112211221211111111111111111111", "positions_angstrom": [[4.356, 9.926, 11.968], [4.524, 10.298, 5.842], [1.972, 4.996, 6.388], [3.256, 0.096, 9.733], [1.908, 4.996, 10.638], [4.355, 2.914, 12.153], [3.104, 3.962, 6.959], [0.492, 5.255, 11.432], [5.682, 9.315, 11.265], [0.884, 8.651, 10.187], [8.071, 6.009, 14.931], [0.679, 9.166, 11.721], [3.222, 1.815, 11.868], [7.517, 3.544, 10.703], [4.598, 0.019, 7.48], [3.506, 0.895, 5.179], [0.924, 6.164, 6.854], [7.426, 4.479, 6.236], [9.435, 8.549, 8.552], [1.306, 1.876, 13.958], [7.004, 10.17, 11.717], [1.912, 10.171, 6.784], [0.801, 6.593, 8.423], [9.848, 1.529, 6.187], [0.803, 5.402, 13.018], [7.738, 4.486, 14.752], [3.828, 8.836, 5.618], [8.672, 1.632, 12.034], [4.62, 3.964, 6.292], [5.706, 2.22, 12.641], [4.281, 6.217, 10.395], [10.485, 7.548, 9.437], [3.237, 8.404, 8.137], [6.123, 4.211, 14.765], [8.731, 0.825, 17.447], [5.874, 5.393, 12.464], [3.122, 0.321, 11.343], [7.57, 10.186, 7.436], [10.046, 3.893, 11.362], [2.565, 8.672, 6.662], [9.625, 9.667, 11.905], [9.697, 3.078, 6.593], [8.635, 3.257, 11.826], [5.946, 7.815, 11.784], [5.724, 6.334, 11.158], [2.15, 1.126, 6.062], [9.974, 0.565, 7.5], [9.91, 5.659, 6.47], [6.497, 2.114, 6.823], [3.41, 4.861, 10.022], [7.138, 0.727, 6.252], [8.516, 0.176, 11.328], [8.919, 4.444, 6.941], [8.658, 4.427, 8.56], [4.135, 9.626, 8.765], [7.309, 4.558, 9.461], [5.435, 9.208, 9.654], [5.028, 5.039, 13.827], [6.092, 4.233, 8.438], [1.653, 10.436, 11.834], [2.488, 2.455, 6.958], [8.942, 10.105, 8.318], [6.124, 3.7, 6.894], [1.508, 7.546, 6.18], [8.492, 1.073, 5.407], [6.934, 5.994, 10.122], [8.655, 0.312, 9.739], [10.129, 6.455, 10.641], [3.309, 4.565, 8.424], [6.03, 0.002, 5.306], [0.724, 1.404, 5.33], [4.325, 3.72, 10.726], [3.503, 2.812, 22.003], [5.253, 3.929, 22.284], [0.006, 5.339, 21.802], [5.246, 5.3, 23.753], [8.269, 6.591, 19.482], [6.927, 8.279, 19.189], [5.116, 2.706, 18.199], [7.006, 1.346, 23.394], [7.004, 0.089, 21.812], [8.026, 9.638, 14.874], [1.752, 0.049, 23.766], [4.827, 10.395, 16.804], [7.001, 8.063, 21.995], [10.247, 7.897, 15.866], [1.705, 9.584, 20.078], [8.361, 3.798, 13.356], [9.058, 2.753, 17.68], [3.806, 0.036, 19.769], [10.292, 10.419, 19.607], [1.492, 2.938, 18.508], [3.492, 5.34, 21.802], [9.522, 9.953, 16.096], [8.757, 3.927, 22.287], [8.75, 5.302, 23.754], [3.54, 9.372, 18.236], [6.065, 8.835, 17.494], [8.759, 0.05, 23.764], [5.254, 0.05, 23.767], [5.251, 9.18, 22.294], [3.497, 5.595, 19.652], [3.5, 0.088, 21.81], [0.961, 10.243, 15.103], [0.006, 2.812, 22.005], [3.497, 6.591, 23.388], [1.754, 3.93, 22.291], [10.251, 5.733, 19.675], [0.005, 0.09, 21.806], [10.5, 8.064, 21.998], [5.257, 2.492, 23.813], [1.746, 7.743, 23.817], [5.444, 1.84, 16.437], [1.868, 4.236, 20.086], [5.346, 9.205, 20.229], [3.505, 1.343, 23.394], [0.432, 9.698, 17.857], [5.081, 4.039, 20.047], [8.496, 3.529, 15.861], [1.756, 2.492, 23.821], [5.251, 7.74, 23.816], [8.808, 4.205, 20.213], [1.11, 8.116, 12.809], [6.998, 6.593, 23.383], [10.405, 4.402, 18.252], [6.996, 5.338, 21.798], [1.867, 8.232, 18.256], [8.752, 9.18, 22.29], [0.006, 1.341, 23.394], [3.108, 1.808, 18.951], [3.397, 4.195, 17.838], [6.979, 5.027, 19.723], [7.008, 2.813, 22.0], [8.747, 7.742, 23.814], [2.357, 8.661, 16.148], [2.106, 5.032, 15.944], [1.749, 9.18, 22.291], [3.499, 8.063, 22.004], [5.446, 9.914, 15.021], [10.45, 1.876, 19.298], [1.75, 5.3, 23.764], [8.755, 2.493, 23.82], [8.657, 9.345, 20.058], [10.499, 6.594, 23.387], [8.494, 8.216, 17.346], [5.408, 0.868, 18.793], [6.718, 7.876, 15.354], [6.814, 1.196, 14.325], [2.048, 7.044, 14.446], [4.491, 6.379, 14.519], [0.492, 2.526, 16.813], [3.0, 0.457, 16.123], [0.026, 7.069, 18.072], [3.87, 3.993, 13.33], [2.158, 9.985, 15.816], [0.52, 0.973, 14.514], [1.854, 6.818, 19.821], [5.584, 6.537, 19.371], [9.68, 1.12, 14.761], [0.419, 3.707, 14.727], [3.072, 6.462, 17.662], [2.855, 5.262, 17.022], [7.019, 3.53, 18.267], [9.715, 7.622, 17.083]]}, "structure_after_r2SCAN": {"cell_angstrom": [10.5, 10.5, 29.0], "elements": "O Si O O O Si Si Si Si O O Si O O O O Si O O O O O O Si O Si O O O O O Si O O O O Si O O Si O O Si O Si Si O O O Si Si Si Si O Si Si O Si O O O Si Si O O O O O O O O O O Hf O O O Hf Hf Hf O O O Hf O O O O Hf Hf Hf Hf O Hf Hf O O O O O Hf Hf O O O Hf Hf Hf O O O O O O O Hf O O O O O O O Hf O O Hf Hf Hf O O Hf O O O O Hf O O O O O O Hf O O La La La O O O O O B B O O O La O B O B", "tags": "10011101111111000001100011010111011110101011100001010001110100000111000122221112212121111111212211222121222122221112111221121212211122112211221211111111111111111111", "positions_angstrom": [[4.339, 9.938, 11.935], [4.524, 10.298, 5.842], [1.972, 4.996, 6.388], [3.238, 0.097, 9.709], [1.858, 4.997, 10.607], [4.287, 2.899, 12.063], [3.104, 3.962, 6.959], [0.432, 5.228, 11.389], [5.659, 9.303, 11.253], [0.869, 8.637, 10.174], [7.93, 5.929, 14.95], [0.65, 9.147, 11.704], [3.137, 1.814, 11.823], [7.468, 3.561, 10.697], [4.598, 0.019, 7.48], [3.506, 0.895, 5.179], [0.924, 6.164, 6.854], [7.426, 4.479, 6.236], [9.435, 8.549, 8.552], [1.009, 1.836, 13.753], [6.99, 10.141, 11.695], [1.912, 10.171, 6.784], [0.801, 6.593, 8.423], [9.848, 1.529, 6.187], [0.724, 5.366, 12.972], [7.644, 4.402, 14.754], [3.828, 8.836, 5.618], [8.62, 1.628, 12.003], [4.62, 3.964, 6.292], [5.649, 2.204, 12.486], [4.236, 6.22, 10.416], [10.467, 7.538, 9.427], [3.237, 8.404, 8.137], [6.044, 4.071, 14.693], [8.675, 0.752, 17.613], [5.874, 5.354, 12.418], [3.088, 0.312, 11.315], [7.57, 10.186, 7.436], [9.996, 3.865, 11.309], [2.565, 8.672, 6.662], [9.605, 9.666, 11.906], [9.697, 3.078, 6.593], [8.588, 3.246, 11.807], [5.891, 7.802, 11.795], [5.701, 6.326, 11.136], [2.15, 1.126, 6.062], [9.974, 0.565, 7.5], [9.91, 5.659, 6.47], [6.497, 2.114, 6.823], [3.365, 4.874, 10.007], [7.138, 0.727, 6.252], [8.497, 0.166, 11.316], [8.919, 4.444, 6.941], [8.658, 4.427, 8.56], [4.135, 9.626, 8.765], [7.303, 4.572, 9.451], [5.431, 9.186, 9.644], [5.015, 4.964, 13.755], [6.092, 4.233, 8.438], [1.644, 10.392, 11.825], [2.488, 2.455, 6.958], [8.942, 10.105, 8.318], [6.124, 3.7, 6.894], [1.508, 7.546, 6.18], [8.492, 1.073, 5.407], [6.912, 6.019, 10.092], [8.649, 0.312, 9.732], [10.075, 6.439, 10.612], [3.309, 4.565, 8.424], [6.03, 0.002, 5.306], [0.724, 1.404, 5.33], [4.273, 3.707, 10.655], [3.304, 2.701, 21.76], [5.054, 3.817, 22.041], [-0.192, 5.228, 21.559], [5.048, 5.188, 23.51], [8.101, 6.469, 19.288], [6.756, 8.19, 18.964], [4.946, 2.577, 18.01], [6.807, 1.234, 23.151], [6.805, -0.022, 21.569], [7.795, 9.701, 14.842], [1.553, -0.062, 23.523], [4.597, 10.288, 16.561], [6.802, 7.952, 21.752], [9.916, 7.942, 15.685], [1.497, 9.473, 19.842], [8.316, 3.784, 13.338], [8.918, 2.762, 17.762], [3.624, -0.084, 19.533], [10.033, 10.392, 19.346], [1.39, 2.837, 18.299], [3.293, 5.228, 21.559], [9.33, 9.975, 16.02], [8.558, 3.816, 22.044], [8.551, 5.191, 23.511], [3.33, 9.278, 17.993], [5.829, 8.738, 17.285], [8.56, -0.061, 23.521], [5.055, -0.061, 23.524], [5.052, 9.069, 22.051], [3.319, 5.5, 19.442], [3.301, -0.023, 21.567], [0.69, 10.211, 14.919], [-0.193, 2.701, 21.762], [3.298, 6.479, 23.145], [1.555, 3.819, 22.048], [10.102, 5.681, 19.438], [-0.194, -0.021, 21.563], [10.301, 7.953, 21.755], [5.058, 2.381, 23.57], [1.547, 7.632, 23.574], [5.251, 1.717, 16.237], [1.72, 4.129, 19.882], [5.14, 9.086, 19.992], [3.306, 1.232, 23.151], [0.251, 9.628, 17.657], [4.895, 3.937, 19.839], [8.381, 3.462, 15.866], [1.557, 2.381, 23.578], [5.052, 7.629, 23.573], [8.632, 4.008, 19.883], [1.063, 8.061, 12.755], [6.8, 6.482, 23.14], [10.318, 4.354, 18.025], [6.797, 5.227, 21.555], [1.652, 8.162, 18.06], [8.553, 9.069, 22.047], [-0.193, 1.23, 23.151], [2.988, 1.695, 18.695], [3.253, 4.128, 17.647], [6.781, 4.932, 19.487], [6.809, 2.702, 21.757], [8.548, 7.631, 23.572], [2.077, 8.579, 15.922], [1.997, 4.948, 15.746], [1.55, 9.069, 22.048], [3.3, 7.952, 21.76], [5.209, 9.802, 14.802], [10.405, 1.853, 19.221], [1.551, 5.189, 23.521], [8.556, 2.382, 23.578], [8.456, 9.23, 19.86], [10.3, 6.483, 23.144], [8.251, 8.19, 17.25], [5.256, 0.762, 18.617], [6.588, 7.837, 15.188], [6.645, 1.175, 14.216], [2.102, 6.91, 14.263], [4.51, 6.3, 14.474], [0.316, 2.385, 16.699], [2.773, 0.358, 15.873], [-0.192, 7.012, 17.84], [3.824, 3.978, 13.243], [1.899, 9.906, 15.584], [0.248, 0.95, 14.36], [1.618, 6.697, 19.601], [5.403, 6.424, 19.141], [9.433, 1.139, 14.701], [0.229, 3.654, 14.688], [2.895, 6.396, 17.464], [2.715, 5.187, 16.842], [6.825, 3.418, 18.073], [9.459, 7.604, 16.908]]}, "run_times": ["melt and quench of 2 cells with the learned potential PET-MAD, 64 runs (164 atoms): 2,577 to 6,967 s each on 4 vCPUs (AMD EPYC, Intel Xeon).", "r²SCAN relaxation, 128 runs (164 atoms): 108 to 1,309 s each on 16 vCPUs (AMD EPYC, Intel Xeon).", "HSE06 single point, 4 runs (164 atoms): 462 to 639 s each on 16 vCPUs (AMD EPYC)."]}